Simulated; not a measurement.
{"formula": "La3ZrSb5", "space_group": "P6_3/mcm", "property": "surface energy and work function", "of": {"face": "(0 0 0 1)", "terminations": ["La3Sb3, with ZrSb2 at 1.59 Å beneath it as cut", "ZrSb2, with La3Sb3 at 1.59 Å beneath it as cut"]}, "method": {"name": "r²SCAN+rVV10 on a slab", "program": "dft", "known_error": "In our r²SCAN tests, work functions were 0.2 eV too low on average and up to 0.7 (37 faces of 16 crystals), and five elements' mean surface energies within 21% of measurement; compounds' are untested."}, "notes": ["The surface stress is rough: in our test on one face of a metal, it went from 0.8 to 1.9 N/m with the mesh and the thickness.", "The slab's two sides differ, so its energy and stress are their means, and any pair of numbers is in the order of the terminations.", "The slab is bare and stoichiometric. A learned potential (PET-OMat) chose its cut and starting positions, from which r²SCAN+rVV10 relaxed it, with its middle held. A reconstruction may have been missed, and no other thickness was tried.", "The values leave out spin–orbit coupling."], "structure": {"cell": {"a": 9.634, "c": 6.373}, "sites": [["La", "6g", 0.3829, 0, 0.25], ["Zr", "2b", 0, 0, 0], ["Sb", "4d", "1/3", "2/3", 0], ["Sb", "6g", 0.7414, 0, 0.25]], "relaxed_in": "r²SCAN+rVV10", "starting_structure": "a calculated one from the Materials Project", "slab": {"atoms": 36, "thickness_A": 12.7, "surface_cell": {"a": 9.63, "b": 9.63, "gamma": 120.0}}}, "values": {"mean_surface_energy_J_per_m2": 1.09, "work_function_eV": [3.62, 3.76], "mean_tensile_surface_stress_averaged_over_directions_N_per_m": 0.2, "outer_atoms_move_out_from_slab_middle_A": [{"La": -0.21, "Sb": 0.13}, {"Zr": -0.23, "Sb": -0.29}]}, "ground_state": {"method": "r²SCAN+rVV10", "program": "dft", "energy_above_hull_meV_per_atom": 0, "magnetic_order": "none"}, "notes_on_the_results": {"notes": ["The cut breaks 14.9 La–Sb (3.40 Å), 3.7 La–La (3.90 Å), 3.7 Zr–Sb (2.96 Å), 2.5 Sb–Sb (3.19 Å) and 1.2 Zr–Zr (3.19 Å) bonds per nm², for the two new faces together.", "Another cut of this face gives 1.08 J/m².", "Another cut of this face gives 1.09 J/m², as the mean of its two sides."]}, "run_times": {"this_property": ["The learned potential PET-OMat, first guess at the structure, which DFT may not use (18 atoms): 11 s on 4 vCPUs (AMD EPYC).", "The learned potential PET-OMat, screening and relaxations of candidate slabs, 4 runs: from 63 s (at most 112 atoms, 1 face) to 4.7 min (at most 112 atoms, 11 faces) on 16 vCPUs, summing to 8.5 min.", "r²SCAN+rVV10 relaxation in a fixed cell, 5 runs (cell with vacuum): from 38 s (36 atoms, 16 k-points, 6 steps) to 7.1 min (72 atoms, 12 k-points, 6 steps) on 16 vCPUs, summing to 10 min.", "r²SCAN+rVV10 single point, 7 runs: from 21 s (18 atoms, 396 k-points) to 4.0 min (72 atoms, 24 k-points, cell with vacuum) on 16 vCPUs, summing to 11 min.", "r²SCAN+rVV10 single point, 2 runs (18 atoms): 5.8 min (432 k-points) and 6.6 min (504 k-points) on 4 vCPUs (Intel Xeon).", "Together these used 8.8 vCPU-hours.", "These runs were for 5 cuts of its faces together."]}}